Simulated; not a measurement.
{"formula": "NdTb3S6", "space_group": "P2_1/m", "property": "refractive index and optical absorption", "method": {"name": "r²SCAN by independent particles, moved to HSE06's gap, without excitons, local fields, phonons or spin–orbit coupling", "program": "our DFT code", "known_error": "We have no test with 4f electrons held in the core, and in our tests on 54 other crystals with direct gaps over 1.2 eV, it missed the refractive index measured below the gap by 3% on average."}, "notes": ["The 4f electrons of Nd and Tb are held in the core, so every transition from or to them is missing, and the real crystal can absorb light below these onsets.", "The onsets share the error of HSE06's gap. In our tests on six semiconductors with 4f electrons in the core, HSE06's gap was narrower than the measured one, mostly an edge of absorption, by 0.35 eV on average and by up to 0.6.", "The remaining notes are on the crystal's structure and ground state.", "Nd and Tb are calculated as trivalent, with their 4f electrons held in the core, so those moments and levels are left out. Their PAW files are pslibrary's, regenerated with an added f projector that was set by agreement with VASP.", "The gap in r²SCAN is typically 20 to 30% too narrow, by our tests."], "caution": "Some of these results are doubtful; see the notes after them.", "values": {"refractive_index_at_long_wavelengths": 2.5, "electronic_permittivity": 6.26, "refractive_index_at_589_nm": 2.68, "refractive_index_at_589_nm_by_polarisation": {"at 4° from a": 2.66, "along b": 2.69, "nearly perpendicular to the ab plane": 2.7}, "birefringence_at_long_wavelengths": 0.027, "birefringence_at_589_nm": 0.04, "abbe_number": null, "onset_of_direct_absorption_at_1_per_μm_eV": 2.44, "onset_above_band_gap_eV": 0.63, "onset_of_direct_absorption_at_10_per_μm_eV": 3.72, "direct_absorption_at_589_nm_per_μm": 0.041, "efficiency_of_an_ideal_solar_cell_0.5_μm_thick_by_direct_absorption_percent": 10.3}, "structure": {"cell": {"a": 11.104, "b": 4, "c": 11.389, "beta": 108.65}, "sites": [["Nd", "2e", 0.048, 0.25, 0.1934], ["Tb", "2e", 0.1615, 0.25, 0.5859], ["Tb", "2e", 0.4388, 0.25, 0.332], ["Tb", "2e", 0.6808, 0.25, 0.0028], ["S", "2e", 0.1162, 0.25, 0.9628], ["S", "2e", 0.3961, 0.25, 0.56], ["S", "2e", 0.4777, 0.25, 0.1116], ["S", "2e", 0.7379, 0.25, 0.7735], ["S", "2e", 0.8052, 0.25, 0.2513], ["S", "2e", 0.9179, 0.25, 0.5953]], "relaxed_in": "r²SCAN", "starting_structure": "a calculated one from the Alexandria database"}, "ground_state": {"method": "r²SCAN", "program": "our DFT code", "energy_above_hull_meV_per_atom": 0, "magnetic_order_without_4f_moments": "none"}, "notes_on_the_results": {"notes": ["Every transition is moved up by 0.47 eV, which makes the least direct gap 1.81 eV, as in HSE06. That is also its band gap.", "The transition across r²SCAN's least direct gap, at Γ, is forbidden or nearly so: its Kane energy 2|p|²/m is under 0.01 eV. The first transition at that point whose mean Kane energy is 1 eV or more lies 1.40 eV higher.", "Direct absorption that is under 1 per μm, but can still matter in a thick piece, begins at the least direct gap of 1.81 eV.", "Some polarisation reaches 1 per μm at 2.34 eV, and at 2.55 eV all of them do, a spread of 0.21 eV. The first polarisation lies at 23° from c and the last along b, 90° apart.", "Up to 9 eV, the mean ε₂, smoothed by 0.1 eV, has a peak of 9.0 at 5.5 eV.", "Light of 589 nm lies above the direct gap, so the index there is the real part of a complex one, which we haven't tested and which can change fast with the wavelength. The mean index rises by 0.1669 from 656 to 486 nm, for an Abbe number of 10.1, which doesn't count, since the crystal absorbs at or near those wavelengths.", "Sunlight (AM1.5G) offers 19.3 mA/cm² above the band gap of 1.81 eV, of which a film 500 nm thick on a mirror, with no reflection at its front, absorbs 7.5. With only the radiative loss of a perfect absorber with that gap, a film's efficiency would be 10.3%."]}, "run_times": {"this_property": ["Our DFT code, HSE06 single point with band energies (20 atoms, 36 k-points, bands at 3 k-points): 23 min on 32 vCPUs (Intel Xeon).", "Our DFT code, r²SCAN single point with independent-particle optics (20 atoms, 40 k-points, 20-point k-mesh for the optics, 208 bands, k·p interpolation between the k-points): 4.0 min on 4 vCPUs (Intel Xeon).", "Our DFT code, r²SCAN single point with independent-particle optics (20 atoms, 40 k-points, 1 k-point for the optics, 70 empty bands): 86 s on 4 vCPUs (Intel Xeon).", "Together these used 13 vCPU-hours."]}}